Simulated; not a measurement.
{"formula": "La2Ru3Al", "space_group": "P6_3/mmc", "property": "Mössbauer parameters", "of": {"nucleus": "99Ru"}, "method": {"name": "r²SCAN", "program": "dft", "known_error": "In our tests its isomer shifts missed 11 measured ones by 0.06 mm/s on average, of a range of 1.9."}, "notes": ["The parameters are for atoms at rest. Velocities are for the γ ray of 89.4 keV. The coupling is eQVzz, for the excited level's tabulated quadrupole moment Q of +231 mb (Stone, IAEA, INDC(NDS)-0833, 2021).", "The hyperfine field rests on the calculated magnetic order, leaves out its orbital and dipolar parts, which can be as large, and isn't given as a value. In our tests on two oxides, with parallel spins, it was 0.9 and 2.9 times the measured one.", "The isomer shift is against Ru metal, from the density at the nucleus by a straight line that is fitted to the measured shifts of 11 sites. Four of those are complex ions, which we calculated in salts of our own choice. We haven't compared this nucleus's calculated couplings with measured ones.", "The gradients are those of the magnetic state, whose order, uneven filling of the orbitals or slight distortion can give a site a gradient or an asymmetry that the structure's symmetry forbids.", "The remaining notes are on the crystal's structure and ground state.", "r²SCAN can give a metal moments that are too large, or that the real one lacks, and can choose the wrong order."], "caution": "The crystal's structure or ground state is in some doubt; see the notes after the results.", "structure": {"cell": {"a": 5.557, "c": 8.646}, "sites": [["La", "4f", "1/3", "2/3", 0.0703], ["Ru", "6h", 0.8326, 0.6652, 0.25], ["Al", "2a", 0, 0, 0]], "relaxed_in": "r²SCAN", "starting_structure": "a calculated one from the Open Quantum Materials Database"}, "values": {"sites": {"Ru": {"isomer_shift_mm_per_s": -0.05, "quadrupole_coupling_mm_per_s": -0.52, "Vzz_1e21_V_per_m2": -6.65, "asymmetry": 0.62, "Vzz_axis": "at right angles to c", "contact_hyperfine_field_T": null}}}, "ground_state": {"method": "r²SCAN", "program": "dft", "energy_above_hull_meV_per_atom": 93, "magnetic_order": "ferromagnetic", "kind_of_order_is_decided_in_this_method": false}, "notes_on_the_results": {"notes": ["At Ru the calculation gives a contact hyperfine field of −18.4 T, counted as positive along the crystal's net spin moment.", "By Löwdin's projections, Ru's d orbitals hold 7.34 electrons, and dxy + dx²−y² − (dxz + dyz)/2 − dz² is +0.26, with z along the axis of Vzz. These counts move charge from anions to cations, so they compare only between sites with like neighbours, and to about 0.03 electron. A positive imbalance makes Vzz more positive, but uneven p orbitals, which aren't counted, often outweigh it.", "The remaining notes are on the crystal's structure and ground state.", "The magnetic order is undecided, since the lowest states are too close to rank with confidence.", "The ground state leaves out spin–orbit coupling, which is strong on Ru, and can change or remove the moments, and with them the order and any gap."]}, "run_times": {"this_property": ["r²SCAN single point with electric field gradients, 2 runs (12 atoms, spin-polarised): 24 s (486 k-points) and 36 s (1,152 k-points) on 16 vCPUs (AMD EPYC).", "r²SCAN single point (12 atoms, 486 k-points, spin-polarised): 24 s on 16 vCPUs (AMD EPYC).", "Together these used 22 vCPU-minutes."]}}